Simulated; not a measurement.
{"formula": "ZrTi2In", "space_group": "P4/mmm", "property": "magnetic ground state among collinear orders", "method": {"name": "r²SCAN", "program": "dft", "known_error": "On metals with no moment on V to Ni or in an f shell in our tests, it told rightly whether a magnet has a net moment or is an antiferromagnet in 4 of 7, gave moments to 7 of 18 that have no magnetic order, and made weak magnets' moments several times too large. Its competing phases and elements may have used any of our builds. Put on one zero, their energies agreed within 0.13 meV per atom in nine of ten, but about one magnetic run in fifty ended in another state."}, "notes": ["The moments are spins alone, and a site's is that within a sphere whose radius is about 0.4 of its atom's shortest bond.", "r²SCAN can give a metal moments that are too large, or that the real one lacks, and can choose the wrong order."], "caution": "Some of these results are doubtful; see the notes after them.", "values": {"magnetic_order": "antiferromagnetic", "kind_of_order_is_decided_in_this_method": true, "net_moment_μB_per_formula_unit": 0.0, "site_moments_μB": {"Ti": [1.14, -1.14]}, "list_of_orders": [{"order": "the ground state's order (spins opposed in none of the Ti–Ti pairs at 3.03 Å and all at 4.23 Å)", "energy_meV_per_magnetic_atom": -64}, {"order": "spins opposed in all of the Ti–Ti pairs at 3.03 Å and all at 4.23 Å (0.8 μB on Ti)", "energy_meV_per_magnetic_atom": -55}, {"order": "spins opposed in half of the Ti–Ti pairs at 3.03 Å and none at 4.23 Å", "energy_meV_per_magnetic_atom": -35}, {"order": "spins opposed in half of the Ti–Ti pairs at 3.03 Å and all at 4.23 Å (0.8 μB on Ti)", "energy_meV_per_magnetic_atom": -13.0}, {"order": "no moments", "energy_meV_per_magnetic_atom": 0}]}, "structure": {"cell": {"a": 4.312, "c": 4.264}, "sites": [["Zr", "1a", 0, 0, 0], ["Ti", "2e", 0, 0.5, 0.5], ["In", "1c", 0.5, 0.5, 0]], "relaxed_in": "r²SCAN", "starting_structure": "a calculated one from the Alexandria database"}, "ground_state": {"method": "r²SCAN", "program": "dft", "energy_above_hull_meV_per_atom": 14}, "notes_on_the_results": {"notes": ["By their coarse meshes of k-points, the list's energies can be several meV off.", "Spins are parallel out to 3.05 Å, and opposed in all of the Ti–Ti pairs at 4.26 Å and in none at 4.31 Å. The spins form alternating (001) layers, 4.3 Å apart.", "This is the lowest state found from nine collinear starts. The list's distances and energies, per Ti, are from rougher runs with fewer k-points, on the structure relaxed from parallel spins. With the two compared states relaxed and with the full k-points, this state lies 68 meV per Ti below the state without moments. The list leaves out further states, from −8.5 up."]}}